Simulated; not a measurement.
{"formula": "VIrGa", "space_group": "Cmcm", "property": "orbital make-up of the electronic states", "method": {"name": "r²SCAN, with Löwdin's projections of the states", "program": "our DFT code", "known_error": "In our tests on 61 crystals, our DFT code and VASP agreed within 0.05 eV on a centre and 1 point on a share nine times in ten, but another choice of orbitals often changes a share by 10 to 60% of itself, and typically moves a centre by 0.1 eV, or by 0.3 for an early metal's d and 0.7 for a metal's p."}, "notes": ["Our DFT code projects the states on free atoms' orbitals, made orthogonal by Löwdin's method, and our own script averages over energy, so counts and shares are approximate.", "A shell's centre is the mean energy of the middle 80% of its filled states, over all its element's atoms, and its marks are the means around their 10% and 90% points. Its count includes its share of the bonds, so a formally empty shell has one too.", "Energies are from the Fermi level, and states are counted down to −12 eV, or −17 for V 3d, Ga 4s and Ga 4p. A shell may have gaps between its marks, so its centre is a mean and needn't be a level. Weight in a distant band can pull a mark far out, and the centre too.", "Densities of states are of both spins, and are converged to about 5%, except beside narrow peaks and in dips. Those at the Fermi level are averaged over about 0.1 eV, so beside a steep edge they take in its tail.", "The rest of the states lies in shells that aren't named, such as most elements' outer s, or in no orbital, as between the atoms. Most metals' empty p shells aren't projected on, so their neighbours' counts and shares take in part of that weight.", "These states are calculated without spin–orbit coupling, which would split Ir 5d."], "caution": "The crystal's structure or ground state is in some doubt; see the notes after the results.", "structure": {"cell": {"a": 4.201, "b": 9.448, "c": 4.174}, "sites": [["V", "4c", 0, 0.0735, 0.25], ["Ir", "4c", 0, 0.4055, 0.25], ["Ga", "4c", 0, 0.7518, 0.25]], "relaxed_in": "r²SCAN", "starting_structure": "a calculated one from the Alexandria database"}, "values": {"filled_shells": {"V 3d": {"electrons_per_atom": 3.9, "centre_eV": -1.65, "lower_mark_eV": -4.7, "upper_mark_eV": -0.3}, "Ir 5d": {"electrons_per_atom": 8.0, "centre_eV": -3.24, "lower_mark_eV": -5.3, "upper_mark_eV": -1.1}, "Ga 4s": {"electrons_per_atom": 1.1, "centre_eV": -7.67, "lower_mark_eV": -10.2, "upper_mark_eV": -3.2}, "Ga 4p": {"electrons_per_atom": 2.4, "centre_eV": -4.2, "lower_mark_eV": -8.2, "upper_mark_eV": -1.1}}, "states_at_the_fermi_level_per_eV_per_atom": 0.5, "mean_states_per_eV_per_atom_in_ranges_from_the_fermi_level": {"−1.5 to 0 eV": 0.91, "−0.3 to 0 eV": 0.7, "0 to 0.3 eV": 0.44, "0 to 1.5 eV": 0.39}, "shares_at_the_fermi_level_percent": {"V 3d": 62, "Ir 5d": 22, "Ga 4p": 8, "Ga 4s": 1, "the rest": 7}, "states_at_the_fermi_level_per_eV_per_atom_of_its_element": {"V 3d": 0.92, "Ir 5d": 0.33, "Ga 4s": 0.02, "Ga 4p": 0.12}}, "ground_state": {"method": "r²SCAN", "program": "our DFT code", "energy_above_hull_meV_per_atom": 35, "magnetic_order": "antiferromagnetic"}, "notes_on_the_results": {"notes": ["Within 1.5 eV of the Fermi level the density of states, per eV and atom and averaged over about 0.1 eV, is highest (1.10) at −0.40 eV. Within 1.5 eV of the Fermi level it is lowest (0.23) at +0.65 eV.", "The remaining notes are on the crystal's structure and ground state.", "Only some starts reach its moments, and DFT often gives such a metal moments that the real one lacks, so this one's may not be real."]}, "run_times": {"this_property": ["Our DFT code, r²SCAN single point with density of states (12 atoms, 324 k-points, 1,792-point k-mesh for the density of states, spin-polarised): 69 s on 16 vCPUs (Intel Xeon)."]}}